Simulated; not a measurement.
{"formula": "NiPS3", "space_group": "R-3", "property": "phonon spectrum", "method": {"name": "harmonic phonons by finite displacements in r²SCAN+rVV10", "program": "The DFT code for the forces and phonopy 4.13 for the interpolation, with our own scripts for the force constants and sums", "known_error": "In our tests of r²SCAN on magnetic insulators, mostly with a U, the highest optical frequency at Γ, without any longitudinal shift, was typically 1% from the measured one and at worst 35% (17 crystals), and the entropy, which lacks the spins' part, up to 22% too low (4)."}, "notes": ["The force constants are from frozen waves at 8 distinct wavevectors, on a superlattice that is at least 11 Å across.", "Its magnetic state has less symmetry than its space group, as has any distortion that comes with it, which can split modes, and where it makes two kinds of one named point, the softer is listed.", "The LO–TO splitting is from Born charges and ε∞ found by perturbation theory with PBEsol+U, on the crystal as relaxed in PBEsol+U, with a U of 6.2 eV on Ni, so the longitudinal modes and the highest frequency are less sure than the rest.", "The optical frequencies at Γ are without the shift of the longitudinal modes.", "The sums over the modes are given whether or not the crystal survives to each temperature, and leave out anharmonicity, thermal expansion and the spins' part.", "An instability between the calculated wavevectors could be missed, as could a weak one to a uniform strain.", "The Debye temperature is that of a Debye spectrum with the same mean frequency, and can lie far from the usual one, which rests on the sound waves.", "The dispersion's lines are in the reciprocal axes of the conventional cell, and run from Γ up to the wave that doubles the primitive cell. A point with * is interpolated, which is least sure for the lowest branches, and can make a real mode imaginary. At ζ = 0 the longitudinal modes have their shift for that direction. The moments make some equivalent directions unlike. Each line is only one of those, and its indices don't say which.", "Wavevectors q are in the reciprocal axes of the conventional cell.", "The remaining notes are on the crystal's structure and ground state.", "Without a U, the gap in r²SCAN+rVV10 of a compound with moments on an open d shell can be several times too narrow.", "r²SCAN+rVV10 can choose the wrong magnetic order, or give one to a crystal that really has none."], "caution": "Some of these results are doubtful; see the notes after them.", "values": {"has_imaginary_modes": false, "highest_frequency_cm-1": 593, "optical_frequencies_at_gamma_cm-1": [118, 132, 134, 161, 175, 180, 182, 185, 193, 194, 226, 233, 235, 236, 254, 264, 264, 276, 282, 282, 383, 437, 554, 554, 570, 570, 572], "highest_longitudinal_frequency_at_gamma_cm-1": 593, "frequencies_at_zone_boundary_cm-1": {"q = (0, 0, 3/2)": [26, 26, 55, 117, 129, 130, 160, 174, 179, 186, 189, 193, 193, 224, 233, 234, 235, 245, 265, 265, 280, 282, 282, 384, 437, 555, 555, 570, 570, 573], "q = (1/2, 0, 1/2)": [84, 88, 122, 123, 127, 134, 146, 172, 179, 182, 184, 199, 208, 212, 225, 236, 244, 248, 255, 265, 266, 276, 285, 382, 444, 556, 571, 574, 575, 590], "q = (0, 1/2, 1)": [87, 89, 121, 124, 130, 136, 140, 172, 177, 180, 188, 206, 209, 211, 223, 230, 242, 249, 256, 264, 267, 277, 284, 382, 444, 557, 569, 574, 575, 588]}, "dispersion_cm-1": {"(ζ, 0, 0)": {"ζ = 0": [0, 0, 0, 118, 132, 134, 161, 175, 180, 185, 192, 194, 196, 226, 233, 235, 236, 254, 264, 273, 276, 282, 282, 383, 437, 554, 555, 570, 572, 593], "ζ = 3/4*": [55, 74, 100, 111, 135, 140, 160, 162, 168, 191, 192, 201, 207, 216, 218, 233, 239, 244, 260, 265, 276, 277, 286, 384, 441, 556, 563, 572, 574, 585], "ζ = 3/2": [87, 89, 121, 124, 130, 136, 140, 172, 177, 180, 188, 206, 209, 211, 223, 230, 242, 249, 256, 264, 267, 277, 284, 382, 444, 557, 569, 574, 575, 588]}, "(ζ, ζ, 0)": {"ζ = 0": [0, 0, 0, 118, 132, 134, 161, 175, 180, 184, 192, 193, 197, 226, 233, 235, 236, 254, 264, 273, 276, 282, 282, 383, 437, 554, 555, 570, 572, 593], "ζ = 1/3*": [93, 101, 107, 121, 125, 132, 158, 162, 172, 184, 185, 200, 215, 215, 224, 233, 240, 243, 264, 266, 268, 281, 283, 379, 443, 562, 565, 574, 582, 584], "ζ = 1/2": [88, 88, 121, 124, 129, 134, 145, 172, 179, 182, 183, 203, 209, 212, 223, 231, 242, 249, 256, 265, 267, 277, 285, 382, 444, 557, 569, 574, 574, 588]}, "(0, 0, ζ)": {"ζ = 0": [0, 0, 0, 118, 132, 134, 161, 175, 180, 182, 185, 193, 194, 226, 233, 235, 236, 254, 264, 264, 281, 282, 282, 383, 438, 554, 555, 570, 570, 572], "ζ = 3/4*": [18, 18, 39, 117, 130, 132, 161, 174, 179, 185, 187, 193, 193, 225, 234, 234, 235, 250, 265, 265, 281, 282, 282, 384, 437, 554, 555, 570, 570, 573], "ζ = 3/2": [26, 26, 55, 117, 129, 130, 160, 174, 179, 186, 189, 193, 193, 224, 233, 234, 235, 245, 265, 265, 280, 282, 282, 384, 437, 555, 555, 570, 570, 573]}}, "density_of_states": {"bin_width_cm-1": 40, "percent_of_modes": [1, 3, 8, 13, 14, 17, 18, 4, 0, 3, 1, 3, 0, 4, 13]}, "mean_frequency_cm-1": 270, "mean_frequency_by_element_cm-1": {"Ni": 156, "P": 413, "S": 261}, "debye_temperature_of_the_mean_frequency_K": 519, "widest_gap_cm-1": 110, "branch_groups": [{"branches": 23, "range_cm-1": [0, 288], "kinetic_energy_percent": {"S": 64, "Ni": 26, "P": 10}}, {"branches": 1, "range_cm-1": [378, 385], "kinetic_energy_percent": {"S": 86, "P": 14}}, {"branches": 1, "range_cm-1": [437, 444], "kinetic_energy_percent": {"S": 77, "P": 23}}, {"branches": 5, "range_cm-1": [554, 593], "kinetic_energy_percent": {"P": 66, "S": 34}}], "zero_point_energy_meV_per_atom": 50.3, "vibrational_free_energy_meV_per_atom": {"50 K": 50, "100 K": 48, "200 K": 36, "298 K": 15, "600 K": -89, "1000 K": -284}, "vibrational_entropy_J_per_K_mol_atoms": {"50 K": 1.6, "100 K": 6.4, "200 K": 16.6, "298 K": 24.5, "600 K": 40.4, "1000 K": 52.8}, "isochoric_heat_capacity_J_per_K_mol_atoms": {"50 K": 3.7, "100 K": 10.8, "200 K": 18.2, "298 K": 21.2, "600 K": 23.8, "1000 K": 24.5}, "isochoric_specific_heat_at_298_K_J_per_g_K": 0.57, "mean_on_site_force_constant_N_per_m": {"Ni": 95, "P": 376, "S": 160}, "rms_displacement_along_one_axis_at_298_K_Å": {"Ni": 0.099, "P": 0.086, "S": 0.095}, "rms_displacement_along_one_axis_at_0_K_Å": {"Ni": 0.047, "P": 0.045, "S": 0.051}, "rms_displacement_by_axis_at_298_K_Å": {"Ni": {"c": 0.121, "perpendicular to c": 0.086}, "P": {"c": 0.104, "perpendicular to c": 0.075}, "S": {"c": 0.112, "perpendicular to c": 0.085}}}, "measured": ["Measured on NiPS3 (layered van der Waals honeycomb, C2/m): Debye temperature 210 K (single crystal, calorimetric, specific heat).", "Measured on Ni2P2S6 (monoclinic layered, C2/m): highest zone-centre phonon 589.6 cm⁻¹ (single crystal, 4 K, Raman scattering).", "Measured on NiPS3 (monoclinic layered, C2/m): highest zone-centre phonon 588 cm⁻¹ (Raman spectroscopy)."], "structure": {"cell": {"a": 5.807, "c": 19.025}, "sites": [["Ni", "6c", 0, 0, 0.1666], ["P", "6c", 0, 0, 0.4431], ["S", "18f", 0.0001, 0.3424, 0.4198]], "relaxed_in": "r²SCAN+rVV10", "starting_structure": "a calculated one from the Open Quantum Materials Database"}, "ground_state": {"method": "r²SCAN+rVV10", "program": "dft", "energy_above_hull_meV_per_atom": 0, "magnetic_order": "antiferromagnetic"}, "notes_on_the_results": {"notes": ["The zone's boundary is listed only where a wave doubles the cell. The softest mode there has 50% of its kinetic energy on S, 33% on Ni and 16% on P, and moves the atoms mostly perpendicular to c.", "The displacements are rough, since they rest on long waves that slide layers, chains or molecules past one another.", "The forces are those of its calculated antiferromagnetic order at 0 K."]}, "run_times": {"this_property": ["r²SCAN+rVV10 single point, 145 runs (spin-polarised): from 27 s (20 atoms, 96 k-points) to 2.2 min (40 atoms, 48 k-points) on 16 vCPUs, summing to 2.6 h.", "PBEsol+U single point (20 atoms, 30 k-points, spin-polarised): 21 s on 4 vCPUs (Intel Xeon).", "PBEsol+U relaxation, 2 runs (20 atoms, spin-polarised): 32 s (30 k-points, 8 steps) and 36 s (120 k-points, 2 steps) on 16 vCPUs (Intel Xeon).", "PBEsol+U single point with band energies, 3 runs (20 atoms, 120 k-points, spin-polarised): from 21 s (bands at 46 k-points) to 53 s (bands at 78 k-points) on 16 vCPUs (Intel Xeon), summing to 95 s.", "PBEsol+U DFPT permittivity and Born charges with their ground state (20 atoms, 40 k-points, further k-points of its own for the field's response, spin-polarised): 1.9 min on 16 vCPUs (Intel Xeon).", "phonopy, phonon spectrum and thermal properties from given force constants (10 atoms): 5 s on 4 vCPUs (AMD EPYC).", "phonopy, phonon density of states from given force constants (10 atoms): 3 s on 4 vCPUs (AMD EPYC).", "phonopy, phonon dispersion from given force constants (10 atoms): 2 s on 4 vCPUs (AMD EPYC).", "Together these used 43 vCPU-hours."]}}